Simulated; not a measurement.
{"formula": "Tl3LaAc2Te6", "space_group": "C2/m", "property": "electric field gradients and quadrupole couplings", "method": {"name": "r²SCAN+rVV10", "program": "dft", "known_error": "In our tests on 74 crystals, 83 quadrupole couplings of various elements lay typically 10% from the measured ones, and within 25% four times in five, though small ones can be far off."}, "notes": ["The gradients are for atoms at rest. Vzz is the tensor's principal value of largest size. A coupling is the size of eQVzz/h, for the isotope's tabulated quadrupole moment Q (Stone, IAEA, INDC(NDS)-0833, 2021). A site's number counts its element's sites in the structure's order.", "Spin–orbit coupling is left out, which can move the gradients at and beside Tl and Te. In our tests it moved some heavy elements' by next to nothing, and Bi's in Bi₂Se₃ by over half.", "We haven't compared a gradient at Tl1, Tl2 and Ac with measurement, so the known error doesn't cover it.", "The remaining notes are on the crystal's structure and ground state.", "The gap in r²SCAN+rVV10 is typically 20 to 30% too narrow, by our tests."], "caution": "Some of these results are doubtful; see the notes after them.", "structure": {"cell": {"a": 8.199, "b": 14.196, "c": 8.479, "beta": 108.79}, "sites": [["Tl", "2a", 0, 0, 0], ["Tl", "4g", 0, 0.3316, 0], ["La", "2d", 0, 0.5, 0.5], ["Ac", "4h", 0, 0.1664, 0.5], ["Te", "4i", 0.2515, 0, 0.7316], ["Te", "8j", 0.2393, 0.3371, 0.7296]], "relaxed_in": "r²SCAN+rVV10", "starting_structure": "a calculated one from the Alexandria database"}, "values": {"sites": {"Tl1": {"Vzz_1e21_V_per_m2": 2.68, "asymmetry": 0.84}, "Tl2": {"Vzz_1e21_V_per_m2": -2.01, "asymmetry": 0.3}, "La": {"Vzz_1e21_V_per_m2": 0.67, "asymmetry": 0.57, "Vzz_axis": "along c", "isotope": "139La", "quadrupole_coupling_size_MHz": 3.32, "highest_NQR_line_MHz": 0.687}, "Ac": {"Vzz_1e21_V_per_m2": 3.69, "asymmetry": 0.13}, "Te1": {"Vzz_1e21_V_per_m2": 2.49, "asymmetry": 0.02}, "Te2": {"Vzz_1e21_V_per_m2": 2.47, "asymmetry": 0.09}}}, "ground_state": {"method": "r²SCAN+rVV10", "program": "dft", "energy_above_hull_meV_per_atom": 19, "magnetic_order": "none"}, "notes_on_the_results": {"notes": ["Where the asymmetry is near 1, Vzz's sign and axis say little."]}, "run_times": {"this_property": ["r²SCAN+rVV10 single point with electric field gradients (12 atoms, 100 k-points): 39 s on 16 vCPUs (Intel Xeon)."]}}